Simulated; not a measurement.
{"formula": "Sr2LaFe2O7", "space_group": "I4/mmm", "property": "optical response and colour of a metal", "method": {"name": "r²SCAN+U (U = 2.5 eV on Fe)", "program": "dft", "known_error": "In our tests on 21 metals, its reflectance near 633 nm missed the measured one by 4 percentage points in the median, but by 19 to 28 in copper, TiN and AuAl₂, and in an earlier test by 38 in VN."}, "notes": ["The spectrum is that of independent particles, without local fields or spin–orbit coupling. The free electrons' damping isn't calculated, but taken as 0.1 eV. The transitions between bands are smeared by 0.1 eV, and their lifetimes, which would smooth peaks and dips, are left out.", "A reflectance is a flat surface's at normal incidence, and the colour is that of its mirror reflection in daylight. They and ε are means over polarisations. The film is free-standing and has that mean ε, and the sunlight is AM1.5G. The sphere is far smaller than the wavelength, and a value for a range is a mean over photon energy. The dip is the lowest clear local minimum from 390 to 750 nm, and its place is only rough.", "These are the figures of the magnetic order that is given, and can change much with that order. The plasma energy and colour can be far off if the moments are false. r²SCAN+U misplaces the f levels of La, so the transitions from or to them are unreliable.", "The lowest plasmon is taken as the first energy at which ε₁ rises through zero with an ε₂ under 2, or under 5 if that zero is sharp. The strongest peak of energy loss can lie far higher.", "The remaining notes are on the crystal's structure and ground state.", "r²SCAN+U can choose the wrong magnetic order, or give one to a crystal that really has none."], "caution": "The crystal's structure or ground state is in some doubt; see the notes after the results.", "values": {"unscreened_plasma_energy_of_free_electrons_eV": 2.18, "least_unscreened_plasma_energy_over_polarisations_eV": 0.35, "polarisation_of_plasmon_and_onset": "across c", "lowest_plasmon_eV": 1.29, "interband_onset_eV": null, "width_of_clear_window_above_plasmon_eV": 1.37, "reflectance_percent": {"450 nm": 17, "550 nm": 13, "633 nm": 10, "650 nm": 8}, "permittivity_at_633_nm": {"ε1": 3.4, "ε2": 0.65}, "dip_in_reflectance": {"wavelength_nm": 660, "reflectance_percent": 8}, "interband_ε2": {"0.5 eV": 3.5, "0.75 eV": 3.0, "1 eV": 3.7, "1.25 eV": 4.0, "1.5 eV": 2.1, "2 eV": 0.66, "3 eV": 2.1, "5 eV": 1.4}, "colour_CIELAB": {"L*": 42, "a*": 2, "b*": -11, "C*": 11}, "sunlight_absorbed_by_an_opaque_piece_percent": 76, "daylight_through_a_10_nm_film_percent": 88, "width_of_hyperbolic_range_eV": 0.74, "absorption_of_a_small_sphere_in_water_um2_per_um3": {"400 to 700 nm": 4.6, "700 to 1350 nm": 14}, "mean_interband_ε2_from_800_to_2500_nm": 3.2}, "structure": {"cell": {"a": 3.88, "c": 20.297}, "sites": [["Sr", "4e", 0, 0, 0.1838], ["La", "2a", 0, 0, 0], ["Fe", "4e", 0, 0, 0.401], ["O", "2b", 0, 0, 0.5], ["O", "4e", 0, 0, 0.3053], ["O", "8g", 0, 0.5, 0.0915]], "relaxed_in": "r²SCAN+U (U = 2.5 eV on Fe)", "starting_structure": "a calculated one, made by putting other elements into a structure from the Materials Project or the Crystallography Open Database and relaxing it with the learned potential PET-OMat"}, "ground_state": {"method": "r²SCAN+U", "program": "dft", "energy_above_hull_meV_per_atom": 7, "magnetic_order": "ferromagnetic", "kind_of_order_is_decided_in_this_method": false}, "notes_on_the_results": {"notes": ["The free electrons' plasma energy is 2.18 eV (2.7 across c and 0.3 along c). The plasmon is given for light polarised across c, where the crystal conducts best. With the transitions between bands, the lowest plasmon lies at 1.29 eV, where that polarisation's ε₁ rises through zero and ε₂, with the free electrons' part, is 0.92. By axis, the lowest plasmons are: 1.29 eV across c and none under 8 eV (a zero at 1.78 eV is too damped) along c.", "Up to 8 eV, the mean ε₂ of the transitions between bands has 5 peaks, of which the lowest in energy and the most prominent are 4.4 at 1.1 eV, 5.1 at 3.5 eV, 2.7 at 5.7 eV and 4.0 at 7.4 eV. For light polarised across c, the ε₂ of the transitions between bands is already over 1 at 0.3 eV, the lowest energy that is looked at, so no onset is given. But it falls under 1 higher up. Counting only energies below 5 eV, it stays there longest from 1.12 eV, and that stretch ends at 2.66 eV. It stays under 1 from the plasmon up to 2.66 eV, which is a clear window of 1.37 eV.", "Between 0.5 and 5 eV, a small sphere of it in water absorbs with its most prominent peak at 0.96 eV, where its cross-section for each volume is 41 μm² per μm³ and ε is −3.3 + 1.7i for the polarisation that absorbs most. The sphere's plasmon needs ε₁ near −3.5 and a small ε₂.", "From 0.3 eV, the lowest energy that is looked at, to 1.04 eV the crystal is hyperbolic: ε₁ is negative for one polarisation and positive for another, and in both larger in size than ε₂. The loss matters least at 0.68 eV, where ε is −12 + 4.2i across c and 13 + 4.7i along c. Its upper end is set by the positive ε₁, and just beyond it ε is 9.9 + 10i along c.", "The remaining notes are on the crystal's structure and ground state.", "The magnetic order is undecided, since the lowest states are too close to rank with confidence.", "The Fe ions lie on a symmetry axis and, by a rough count from the net moment, may have their d level partly filled, and no run started from a Jahn–Teller distortion that alternates from ion to ion. So r²SCAN+U could have missed a gap that needs such a distortion, or an order of the orbitals or charges.", "The crystal comes out as a metal with its U, which suits insulators: a U favours moments, and an order of charges or orbitals that would open a gap can be missed."]}, "run_times": {"this_property": ["r²SCAN+U single point with independent-particle optics (12 atoms, 784 k-points, 81 empty bands, k·p interpolation between the k-points, spin-polarised): 26 min on 16 vCPUs (AMD EPYC)."]}}